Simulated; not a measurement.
{"formula": "Na2SrPuO4", "space_group": "P2/m", "property": "effective masses", "method": {"name": "r²SCAN without spin–orbit coupling or phonons, as the bare bands' conductivity masses, averaged over each edge's carriers at 300 K", "program": "The DFT code and BoltzTraP2 26.3.1"}, "notes": ["A carrier's mass is the harmonic mean over directions.", "The distance to the next band is the least at one k-point, among the states within 0.1 eV of the edge.", "The moments are held in their order, which a real crystal may have lost at 300 K. Another order, even of nearly the same energy, can halve or double a heavy mass.", "In reality an actinide's 5f bands are much changed by spin–orbit coupling and by correlation, which are left out, so the figures for any edge that is made of them are only a rough guide.", "The remaining notes are on the crystal's structure and ground state.", "A partly filled 5f shell has several states in r²SCAN, and a calculation can end in one that is up to 0.1 eV per atom above the lowest, with another gap and another ranking of the magnetic orders.", "r²SCAN puts the filled 5f levels of plutonium too high and the empty ones too low, so the real gap may be much wider than r²SCAN's, as it was by 1.5 to 2 eV in our tests of three dioxides.", "With spin–orbit coupling a gap in r²SCAN is usually too narrow, so it needn't be nearer the real one than the gap without.", "r²SCAN can choose the wrong magnetic order, or give one to a crystal that really has none."], "caution": "Some of these results are doubtful; see the notes after them.", "structure": {"cell": {"a": 5.881, "b": 3.532, "c": 6.175, "beta": 110.87}, "sites": [["Na", "1a", 0, 0, 0], ["Na", "1f", 0, 0.5, 0.5], ["Sr", "1e", 0.5, 0.5, 0], ["Pu", "1g", 0.5, 0, 0.5], ["O", "2m", 0.2863, 0, 0.7212], ["O", "2n", 0.2783, 0.5, 0.2785]], "relaxed_in": "r²SCAN", "starting_structure": "a calculated one from the Alexandria database"}, "values": {"electron_mass_mₑ": 4.0, "electron_masses_by_direction_mₑ": {"at 3° from c": 2.3, "along b": 4.4, "at 3° from the normal to the bc plane": 13}, "electron_density_of_states_mass_mₑ": 4.8, "effective_density_of_conduction_states_at_300_K_per_cm3": 2.6e+20, "distance_to_the_next_conduction_band_of_its_spin_eV": 0.03, "hole_mass_mₑ": 26, "hole_masses_by_direction_mₑ": {"at 19° from c": 14, "along b": 38, "at 19° from the normal to the bc plane": 44}, "hole_density_of_states_mass_mₑ": 15, "effective_density_of_valence_states_at_300_K_per_cm3": 1.4e+21, "distance_to_the_next_valence_band_of_its_spin_eV": 0.14}, "ground_state": {"method": "r²SCAN", "program": "dft", "energy_above_hull_meV_per_atom": 30, "magnetic_order": "antiferromagnetic"}, "notes_on_the_results": {"notes": ["The gap of these bands, 1.38 eV, is well under HSE06's, 3.34, so their edges may be other states than the real ones, or have other shapes.", "The magnetic cell is twice as large as the crystal's primitive cell. That folds the bands, so the next band can be the same one, brought from another wavevector.", "The remaining notes are on the crystal's structure and ground state.", "The ground state's moments on plutonium are the spins alone, without the orbital moments that spin–orbit coupling brings. The real moments on plutonium, and their order, may be quite different, or they may vanish."], "on_the_method": {"known_error": "We have no test on magnets or on bands as narrow as its electrons' and holes', whose masses depend strongly on the functional, and whose real carriers often hop as small polarons."}}, "run_times": {"this_property": ["r²SCAN single point with band energies, 5 runs (16 atoms, 168 k-points, spin-polarised): from 27 s (bands at 93 k-points) to 88 s (bands at 294 k-points) on 16 vCPUs, summing to 4.5 min.", "BoltzTraP2, band interpolation and Boltzmann transport (16 atoms, 14 bands, 415 irreducible k-points): 8 s on 4 vCPUs (AMD EPYC).", "Together these used 72 vCPU-minutes."]}}